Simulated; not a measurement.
{"formula": "Ti3Pd6Sn", "space_group": "P-1", "property": "orbital make-up of the electronic states", "method": {"name": "r²SCAN, with Löwdin's projections of the states", "program": "our DFT code", "known_error": "In our tests on 61 crystals, our DFT code and VASP agreed within 0.05 eV on a centre and 1 point on a share nine times in ten, but another choice of orbitals often changes a share by 10 to 60% of itself, and typically moves a centre by 0.1 eV, or by 0.3 for an early metal's d and 0.7 for a metal's p."}, "notes": ["Our DFT code projects the states on free atoms' orbitals, made orthogonal by Löwdin's method, and our own script averages over energy, so counts and shares are approximate.", "A shell's centre is the mean energy of the middle 80% of its filled states, over all its element's atoms, and its marks are the means around their 10% and 90% points. Its count includes its share of the bonds, so a formally empty shell has one too.", "Energies are from the Fermi level, and states are counted down to −12 eV, or −17 for Ti 3d, Sn 5s and Sn 5p. A shell may have gaps between its marks, so its centre is a mean and needn't be a level. Weight in a distant band can pull a mark far out, and the centre too.", "Densities of states are of both spins, and are converged to about 5%, except beside narrow peaks and in dips. Those at the Fermi level are averaged over about 0.1 eV, so beside a steep edge they take in its tail.", "The rest of the states lies in shells that aren't named, such as most elements' outer s, or in no orbital, as between the atoms. Most metals' empty p shells aren't projected on, so their neighbours' counts and shares take in part of that weight.", "These states are calculated without spin–orbit coupling, which would split Sn 5p.", "The remaining notes are on the crystal's structure and ground state.", "r²SCAN can give a metal moments that are too large, or that the real one lacks, and can choose the wrong order."], "caution": "The crystal's structure or ground state is in some doubt; see the notes after the results.", "values": {"filled_shells": {"Ti 3d": {"electrons_per_atom": 2.7, "centre_eV": -2.09, "lower_mark_eV": -4.9, "upper_mark_eV": -0.2}, "Pd 4d": {"electrons_per_atom": 9.3, "centre_eV": -3.64, "lower_mark_eV": -5.2, "upper_mark_eV": -1.9}, "Sn 5s": {"electrons_per_atom": 1.4, "centre_eV": -8.13, "lower_mark_eV": -10.1, "upper_mark_eV": -2.0}, "Sn 5p": {"electrons_per_atom": 2.9, "centre_eV": -3.89, "lower_mark_eV": -6.3, "upper_mark_eV": -0.6}}, "states_at_the_fermi_level_per_eV_per_atom": 0.57, "mean_states_per_eV_per_atom_in_ranges_from_the_fermi_level": {"−1.5 to 0 eV": 0.59, "−0.3 to 0 eV": 0.62, "0 to 0.3 eV": 0.62, "0 to 1.5 eV": 0.93}, "shares_at_the_fermi_level_percent": {"Ti 3d": 55, "Pd 4d": 25, "Sn 5p": 7, "Sn 5s": 1, "the rest": 13}, "states_at_the_fermi_level_per_eV_per_atom_of_its_element": {"Ti 3d": 1.04, "Pd 4d": 0.23, "Sn 5s": 0.043, "Sn 5p": 0.42}}, "structure": {"cell": {"a": 4.805, "b": 7.45, "c": 9.798, "alpha": 108.66, "beta": 101.71, "gamma": 100.45}, "sites": [["Ti", "2i", 0.0547, 0.3616, 0.3073], ["Ti", "2i", 0.2803, 0.7675, 0.5069], ["Ti", "2i", 0.3651, 0.4761, 0.1087], ["Pd", "2i", 0.0508, 0.3576, 0.7958], ["Pd", "2i", 0.1394, 0.0581, 0.4015], ["Pd", "2i", 0.2244, 0.7448, 0.9923], ["Pd", "2i", 0.3457, 0.4532, 0.5973], ["Pd", "2i", 0.4343, 0.1608, 0.201], ["Pd", "2i", 0.4671, 0.1525, 0.6916], ["Sn", "2i", 0.1717, 0.0629, 0.8895]], "relaxed_in": "r²SCAN", "starting_structure": "a calculated one from the Alexandria database"}, "ground_state": {"method": "r²SCAN", "program": "our DFT code", "energy_above_hull_meV_per_atom": 77, "magnetic_order": "antiferromagnetic", "kind_of_order_is_decided_in_this_method": false}, "notes_on_the_results": {"notes": ["Within 1.5 eV of the Fermi level the density of states, per eV and atom and averaged over about 0.1 eV, is highest (1.10) at the upper end of that range. Within 1.5 eV of the Fermi level it is lowest (0.50) at −1.25 eV.", "The remaining notes are on the crystal's structure and ground state.", "The magnetic order is undecided, since the lowest states are too close to rank with confidence."]}, "run_times": {"this_property": ["Our DFT code, r²SCAN single point with density of states (40 atoms, 96 k-points, 560-point k-mesh for the density of states, spin-polarised): 32 min on 16 vCPUs (Intel Xeon)."]}}